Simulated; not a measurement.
{"formula": "CuCdGaS3", "space_group": "Cm", "property": "point defect", "of": {"defect": "Mg on Ga's site"}, "method": {"name": "r²SCAN supercell at one k-point, searched from several starting structures in PBEsol, corrected for its size, and set against HSE06's band edges", "program": "VASP 6.6.1, with our DFT code for the band edges and the permittivity, and pydefect 0.10.1 for the correction", "known_error": "Twenty-four acceptors' levels were 0.26 eV from measured ones on average, and mostly too deep; formation energies were 0.5 eV off for Schottky and Frenkel pairs, nearly all in halides, and a like calculation of neutral oxygen vacancies was 0.8 eV off."}, "notes": ["Charges from +1 to −1 were calculated, in a supercell of 48 atoms whose images lie 9.5 Å apart. There, at one mean-value k-point, away from Γ, VASP relaxed eight defect structures with PBEsol, and then, with r²SCAN, the best at each charge that the defect held. A relaxation stops, often at its first step in the second functional, once it is predicted to gain under 4 meV more in the first or 8 meV in the second, and that gain is counted. One that runs out of steps may have up to 50 meV left. The size correction (after Kumagai and Oba) uses a static permittivity of 9.8 to 11.1 by axis.", "The remaining notes are on the crystal's structure and ground state.", "r²SCAN puts Cu's and Ag's filled d levels too high, so such a compound's gap is typically 0.6 to 1.1 eV too narrow, and can close."], "caution": "Some of these results are doubtful; see the notes after them.", "values": {"host_band_gap_eV": 1.42, "stable_charges": [0, -1], "transition_levels": [{"charges": "0/-1", "above_valence_band_eV": 0.53, "below_conduction_band_eV": 0.89}], "formation_energy_with_fermi_level_at_valence_band_top_eV": {"0": 0.32, "-1": 0.84}, "formation_energy_with_fermi_level_in_mid_gap_eV": 0.14, "growth_for_these_energies": {"favours_the_defect": "most", "chemical_potentials_from_elements_at_0_K_eV": {"Mg": -2.71, "Ga": -1.55}, "in_equilibrium_with": ["the phases into which the crystal would decompose, in its place", "solid CuGaS₂ from the Materials Project", "solid MgS from the Materials Project", "solid Cu₂GaS₃ from Alexandria"]}, "unpaired_electrons": {"0": 1, "-1": 0}}, "structure": {"cell": {"a": 12.859, "b": 3.847, "c": 5.548, "beta": 115.39}, "sites": [["Cu", "2a", 0, 0, 0], ["Cd", "2a", 0.3315, 0, 0.3166], ["Ga", "2a", 0.6579, 0, 0.6318], ["S", "2a", 0.1497, 0, 0.87], ["S", "2a", 0.5075, 0, 0.2279], ["S", "2a", 0.8307, 0, 0.6121]], "relaxed_in": "r²SCAN", "starting_structure": "a calculated one, made by putting other elements into a structure from the Materials Project or the Crystallography Open Database and relaxing it with the learned potential PET-OMat"}, "ground_state": {"method": "r²SCAN", "program": "our DFT code", "energy_above_hull_meV_per_atom": 28, "magnetic_order": "none"}, "notes_on_the_results": {"notes": ["Aligned by the mean electrostatic potential, HSE06's valence-band top lies 0.68 eV below r²SCAN's, and its conduction-band bottom 0.17 eV above r²SCAN's, whose gap is 0.57 eV with the supercell's settings. Unless it is said below, a deep level stays put while those edges move, so its depth changes by that edge's shift.", "At a charge of −1, it has 4 S at 2.34 to 2.46 Å, where Ga had 4 S at 2.25 to 2.36 Å. At a charge of 0, with one unpaired electron and 59% of the atoms' spin on five Cu and one S, it has 4 S at 2.36 to 2.46 Å, where Ga had 4 S at 2.25 to 2.36 Å.", "These energies put the crystal 28 meV per atom above its competing phases of other formulas, which is within the functional's error, so it is taken as level with them, which narrows the chemical potentials' range or fixes them.", "The following capture's numbers are only for information, and aren't settled, since its level may in truth be shallow. At a charge of 0 the defect can capture an electron from the conduction-band bottom, which frees 0.89 eV. The atoms then move, by 0.5 amu^½ Å in mass-weighted distance, and give 0.07 eV to phonons, so the emission peaks at 0.82 eV. Of that relaxation, 0.06 eV is the correction for the cell's size, mostly for the ions' polarisation beyond it. The motion and its forces are only those within the cell. They relax too little within the cell for the phonons' energy to be told from noise, but by a classical estimate the band is 0.14 eV wide at half its height at 300 K. The two states' parabolas cross 2.5 eV up, which is the classical barrier to capture without light. Any error in HSE06's gap passes into these energies.", "With the Fermi level at the valence-band top, the formation energy is 1.60 eV at a charge of +1. By these runs that charge is never stable, and in a larger cell the defect may not keep it.", "With the Fermi level less than 0.57 eV below the conduction-band bottom its energy is below zero, so it would form until it had pushed the Fermi level back.", "The depth of the level (0/−1) is nearly all the valence-band top's move to HSE06's and the size correction, so it may in truth be shallow. Only the nearest neighbours are listed, so longer bonds may be left out."]}, "run_times": {"this_property": ["Our DFT code, r²SCAN single point (6 atoms, 64 k-points): 9 s on 4 vCPUs (AMD EPYC).", "Our DFT code, HSE06 single point with band energies (6 atoms, 135 k-points, bands at 1 k-point): 70 s on 16 vCPUs (AMD EPYC).", "Our DFT code, r²SCAN single point with band energies (6 atoms, 144 k-points, bands at 4 k-points): 10 s on 4 vCPUs (AMD EPYC).", "Our DFT code, r²SCAN DFPT Γ-point phonons, permittivity and Born charges with their ground state (6 atoms, 320 k-points, further k-points of its own for the field's response): 63 s on 16 vCPUs (AMD EPYC).", "pydefect, finite-size charge corrections, 17 runs: 2 to 4 s each on 4 vCPUs, summing to 41 s.", "Its runs, timed or not, include those on the perfect crystal, and any on an element, but not those behind its hull of competing phases."]}}